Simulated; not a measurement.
{"formula": "Ca2V(PO4)(P2O7)", "space_group": "P2_1/c", "property": "Bader charges", "method": {"name": "r²SCAN+U (U = 1 eV on V), with Bader's analysis of the density", "program": "our DFT code", "known_error": "In our tests on over 100 crystals, our DFT code's and VASP's mean charges of an element differed by 0.01 e in the median, and by about 0.3 e at most, in perchlorates, where our DFT code's match a calculation with all the electrons."}, "notes": ["Sites are numbered by element in the order of the structure's list, and are given only where an element's atoms differ by 0.05 e or more.", "A Bader charge is not an oxidation state: in a salt it's usually smaller, and in an alloy it also counts how the atoms share the space.", "Our own script averages the atoms' charges, and gives any maximum of the density on a bond between two like atoms of a non-metal or metalloid to those atoms.", "The remaining notes are on the crystal's structure and ground state.", "In our tests on oxides, the gap in r²SCAN with a U missed measured ones by 0.5 eV on average, and was about as often too wide as too narrow.", "r²SCAN+U can choose the wrong magnetic order, or give one to a crystal that really has none."], "caution": "The crystal's structure or ground state is in some doubt; see the notes after the results.", "structure": {"cell": {"a": 6.407, "b": 6.64, "c": 19.055, "beta": 99.13}, "sites": [["Ca", "4e", 0.1664, 0.1469, 0.0779], ["Ca", "4e", 0.1678, 0.0089, 0.7716], ["V", "4e", 0.446, 0.6457, 0.1225], ["P", "4e", 0.0716, 0.1573, 0.4112], ["P", "4e", 0.3156, 0.5085, 0.7264], ["P", "4e", 0.3292, 0.7031, 0.9509], ["O", "4e", 0.027, 0.1714, 0.9584], ["O", "4e", 0.1314, 0.558, 0.126], ["O", "4e", 0.1743, 0.6652, 0.7523], ["O", "4e", 0.1844, 0.1786, 0.2036], ["O", "4e", 0.1914, 0.5076, 0.9651], ["O", "4e", 0.1894, 0.6603, 0.4019], ["O", "4e", 0.226, 0.2082, 0.3603], ["O", "4e", 0.4093, 0.7206, 0.5256], ["O", "4e", 0.4057, 0.5785, 0.6586], ["O", "4e", 0.4811, 0.1272, 0.5829], ["O", "4e", 0.4844, 0.5381, 0.2193]], "relaxed_in": "r²SCAN+U (U = 1 eV on V)", "starting_structure": "a measured one from the Crystallography Open Database"}, "values": {"mean_charges_e": {"Ca": 1.69, "V": 2.05, "P": 3.87, "O": -1.55}, "charges_of_unlike_sites_e": {"O1": -1.57, "O2": -1.54, "O3": -1.57, "O4": -1.57, "O5": -1.63, "O6": -1.56, "O7": -1.54, "O8": -1.52, "O9": -1.53, "O10": -1.52, "O11": -1.51}, "mean_basin_volumes_Å3": {"Ca": 12.3, "V": 8.1, "P": 2.8, "O": 14.5}}, "ground_state": {"method": "r²SCAN+U", "program": "our DFT code", "energy_above_hull_meV_per_atom": 0, "magnetic_order": "ferromagnetic", "kind_of_order_is_decided_in_this_method": false}, "notes_on_the_results": {"notes": ["The remaining notes are on the crystal's structure and ground state.", "The magnetic order is undecided, since the lowest states are too close to rank with confidence."]}, "run_times": {"this_property": ["Our DFT code, r²SCAN+U single point with Bader charges (68 atoms, 48 k-points, spin-polarised): 3.3 min on 16 vCPUs (AMD EPYC)."]}}